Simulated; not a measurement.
{"formula": "Hf4NiPd", "space_group": "P4/mcc", "property": "optical response and colour of a metal", "method": {"name": "r²SCAN", "program": "dft", "known_error": "In our tests on 21 metals, its reflectance near 633 nm missed the measured one by 4 percentage points in the median, but by 19 to 28 in copper, TiN and AuAl₂, and in an earlier test by 38 in VN."}, "notes": ["The spectrum is that of independent particles, without local fields or spin–orbit coupling. The free electrons' damping isn't calculated, but taken as 0.1 eV. The transitions between bands are smeared by 0.1 eV, and their lifetimes, which would smooth peaks and dips, are left out.", "A reflectance is a flat surface's at normal incidence, and the colour is that of its mirror reflection in daylight. They and ε are means over polarisations. The film is free-standing and has that mean ε, and the sunlight is AM1.5G. The sphere is far smaller than the wavelength, and a value for a range is a mean over photon energy.", "The lowest plasmon is taken as the first energy at which ε₁ rises through zero with an ε₂ under 2, or under 5 if that zero is sharp. The strongest peak of energy loss can lie far higher. Over 8 eV ε₁ often grazes zero, so the plasmon can be many eV wide, and another zero could have counted. Its energy hasn't been tested against measurement."], "structure": {"cell": {"a": 6.49, "c": 5.311}, "sites": [["Hf", "8m", 0.1527, 0.3297, 0], ["Ni", "2a", 0, 0, 0.25], ["Pd", "2c", 0.5, 0.5, 0.25]], "relaxed_in": "r²SCAN", "starting_structure": "a calculated one from the Alexandria database"}, "values": {"unscreened_plasma_energy_of_free_electrons_eV": 1.88, "least_unscreened_plasma_energy_over_polarisations_eV": 1.61, "polarisation_of_plasmon_and_onset": "along c", "lowest_plasmon_eV": 15.93, "interband_onset_eV": null, "reflectance_percent": {"450 nm": 48, "550 nm": 58, "633 nm": 61, "650 nm": 62}, "permittivity_at_633_nm": {"ε1": -7.3, "ε2": 19}, "interband_ε2": {"0.5 eV": 121, "0.75 eV": 92, "1 eV": 60, "1.25 eV": 43, "1.5 eV": 32, "2 eV": 19, "3 eV": 13, "5 eV": 7.1}, "plasmonic_quality_−ε1/ε2_at_633_nm": 0.38, "colour_CIELAB": {"L*": 81, "a*": -1, "b*": 9, "C*": 9}, "sunlight_absorbed_by_an_opaque_piece_percent": 36, "daylight_through_a_10_nm_film_percent": 26, "width_of_hyperbolic_range_eV": 0.0, "absorption_of_a_small_sphere_in_water_um2_per_um3": {"400 to 700 nm": 18, "700 to 1350 nm": 3.8}, "mean_interband_ε2_from_800_to_2500_nm": 67}, "ground_state": {"method": "r²SCAN", "program": "dft", "energy_above_hull_meV_per_atom": 35, "magnetic_order": "none"}, "notes_on_the_results": {"notes": ["The free electrons' plasma energy is 1.88 eV (1.6 across c and 2.3 along c). The plasmon is given for light polarised along c, where the crystal conducts best. That polarisation's ε₁ first rises through zero at 0.57 eV, but with an ε₂ of 81 that is too damped to count as a plasmon. The lowest zero that is sharp, or has little loss, is the plasmon at 15.93 eV.", "For light polarised along c, the ε₂ of the transitions between bands is already over 1 at 0.3 eV, the lowest energy that is looked at, so no onset is given. A clear window, in which it stays under 1 just above the plasmon, is looked for only where the plasmon lies under 5 eV.", "At 633 nm, depending on the polarisation, it reflects 60% across c and 65% along c, a contrast of 5 points.", "The absorption of a small sphere of it in water has no strong, clear peak between 0.5 and 5 eV, but rises to 70 μm² per μm³ by 5 eV. The sphere's plasmon needs ε₁ near −3.5 and a small ε₂.", "From 0.66 eV to 1.13 eV, ε₁ is negative for one polarisation and positive for another, and that is the widest of several such stretches. But to count as hyperbolic it has to be larger in size than ε₂ in both, and no such range is 0.05 eV wide. Within that stretch it comes nearest at 0.72 eV, where ε is −9.6 + 110i across c and 4.6 + 69i along c."]}, "run_times": {"this_property": ["r²SCAN single point with independent-particle optics (12 atoms, 256 k-points, 267 bands, k·p interpolation between the k-points): 3.9 min on 4 vCPUs (AMD EPYC)."]}}